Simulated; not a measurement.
{"formula": "Mg3RhIn", "space_group": "Cmcm", "property": "electric field gradients and quadrupole couplings", "method": {"name": "r²SCAN", "program": "dft", "known_error": "In our tests on 74 crystals, 83 quadrupole couplings of various elements lay typically 10% from the measured ones, and within 25% four times in five, though small ones can be far off."}, "notes": ["The gradients are for atoms at rest. Vzz is the tensor's principal value of largest size. A coupling is the size of eQVzz/h, for the isotope's tabulated quadrupole moment Q (Stone, IAEA, INDC(NDS)-0833, 2021). A site's number counts its element's sites in the structure's order.", "Spin–orbit coupling is left out, which can move the gradients at and beside In. In our tests it moved some heavy elements' by next to nothing, and Bi's in Bi₂Se₃ by over half."], "caution": "Some of these results are doubtful; see the notes after them.", "structure": {"cell": {"a": 4.441, "b": 9.87, "c": 8.891}, "sites": [["Mg", "4c", 0, 0.4204, 0.25], ["Mg", "8f", 0, 0.2987, 0.5893], ["Rh", "4c", 0, 0.145, 0.25], ["In", "4a", 0, 0, 0]], "relaxed_in": "r²SCAN", "starting_structure": "a guess, made by putting other elements into another crystal's structure, and relaxing or resizing it with learned potentials"}, "values": {"sites": {"Mg1": {"Vzz_1e21_V_per_m2": -1.8, "asymmetry": 0.32, "isotope": "25Mg", "quadrupole_coupling_size_MHz": 8.66, "highest_NQR_line_MHz": 2.55}, "Mg2": {"Vzz_1e21_V_per_m2": 1.85, "asymmetry": 0.52, "isotope": "25Mg", "quadrupole_coupling_size_MHz": 8.88, "highest_NQR_line_MHz": 2.54}, "Rh": {"Vzz_1e21_V_per_m2": 1.64, "asymmetry": 0.25}, "In": {"Vzz_1e21_V_per_m2": -23.1, "asymmetry": 0.25, "Vzz_axis": "towards a neighbouring Rh", "isotope": "115In", "quadrupole_coupling_size_MHz": 431, "highest_NQR_line_MHz": 71.5}}}, "ground_state": {"method": "r²SCAN", "program": "dft", "energy_above_hull_meV_per_atom": 0, "magnetic_order": "none"}, "notes_on_the_results": {"notes": ["By Löwdin's projections, In's p orbital along the axis of Vzz holds 1.12 electrons, and the two across it 1.04 each on average. These counts move charge from anions to cations, so they compare only between sites with like neighbours, and to about 0.03 electron. In our tests an imbalance of under 0.2 electron followed the gradient poorly.", "At Mg1, Mg2 and Rh, a coarser mesh of k-points may change the gradient by up to a quarter, or by 0.04 × 10²¹ V/m² where it is small."]}, "run_times": {"this_property": ["r²SCAN single point with electric field gradients, 2 runs (10 atoms): 13 s (1,024 k-points) and 19 s (2,400 k-points) on 16 vCPUs (AMD EPYC).", "r²SCAN single point (10 atoms, 450 k-points): 33 s on 4 vCPUs (AMD EPYC).", "Together these used 11 vCPU-minutes."]}}